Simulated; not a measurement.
{"formula": "Ba8Sr", "space_group": "Cmcm", "property": "magnetic moments under pressure", "method": {"name": "r²SCAN, from cells of slightly less and more volume with the shape and atoms relaxed, at 0 K", "program": "dft", "known_error": "In our tests of r²SCAN on three strongly magnetic metals, the net moment's fall with pressure was within 12% of the measured one in two of them, but three times too small in YFe₂, and in 29 crystals whose d ln m/d ln V was 1 or more, another meta-GGA found no magnetic order in half, and typically differed by a factor of two in the rest."}, "caution": "Some of these results are doubtful; see the notes after them.", "structure": {"cell": {"a": 13.741, "b": 7.932, "c": 21.743}, "sites": [["Ba", "8f", 0, 0.1644, 0.0842], ["Ba", "8g", 0.1668, 0.3332, 0.25], ["Ba", "16h", 0.1654, 0.3319, 0.5837], ["Sr", "4c", 0, 0.8328, 0.25]], "relaxed_in": "r²SCAN", "starting_structure": "a calculated one from the Alexandria database"}, "values": {"log_moment_slope_with_log_volume": null, "hydrostatic_bulk_modulus_GPa": 8.8}, "ground_state": {"method": "r²SCAN", "program": "dft", "energy_above_hull_meV_per_atom": 0, "magnetic_order": "ferromagnetic", "kind_of_order_is_decided_in_this_method": false}, "notes_on_the_results": {"notes": ["With 2% less and more volume (steps of 0.02 in ln V), and the shape and atoms relaxed, in the same magnetic order, the pressure changes by +0.18 and −0.17 GPa, which is a bulk modulus of 8.8 GPa. Each 1% of volume changes a by 0.29%, b by 0.29% and c by 0.42%.", "The integral of the spin density's size, which is 0.73 μB per atom, changes by +0.13% when squeezed and by −0.16% when stretched, but some spins turn over, so no slope is given.", "The remaining notes are on the crystal's structure and ground state.", "The crystal's relaxation began in space group I4/mmm with 9 atoms in the primitive cell, and didn't keep that symmetry.", "The magnetic order is undecided, since a rougher run with opposed spins, which are slight within the atomic spheres, ended near or below parallel spins and wasn't followed up. DFT often gives a metal weak moments that the real one lacks, so this one's may not be real."]}, "run_times": {"this_property": ["r²SCAN relaxation in a fixed cell, 9 runs (36 atoms, 40 k-points, spin-polarised): from 4.5 min (1 step) to 13 min (3 steps) on 16 vCPUs (AMD EPYC), summing to 66 min."]}}